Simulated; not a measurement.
{"formula": "SrTb2O4", "space_group": "Pnma", "property": "electronic permittivity and Born charges", "method": {"name": "HSE06 perturbation theory, with the ions held, on the structure from r²SCAN", "program": "our DFT code", "known_error": "In our tests of HSE06 on 19 crystals without moments, the electronic permittivity was typically 2% from the measured one, and at worst 35% too low, but no tested crystal had 4f in the core."}, "notes": ["The indices and the reflectance, at normal incidence, hold well below the gap and above the vibrations, and the polarisability is by Clausius and Mossotti's relation. A single permittivity is a mean over directions, and the single index and the reflectance follow from the mean electronic permittivity. The principal indices are listed lowest first, and the birefringence is their spread.", "Tensors have x along a and y in the plane of a and b, and a Born tensor is that of the atom at its site's listed position, with a row for each direction of the field. An element's sites are numbered in the structure's order.", "The structure's stability wasn't tested in HSE06.", "The remaining notes are on the crystal's structure and ground state.", "Tb is calculated as trivalent, with its 4f electrons held in the core, so their moment and levels are left out. Its PAW file is pslibrary's, regenerated with an added f projector that was set by agreement with VASP.", "Tb's filled 4f level can really lie above the anions' bands, and narrow the gap greatly.", "The gap in r²SCAN is usually too narrow, unless a real 4f level lies inside it."], "caution": "Some of these results are doubtful; see the notes after them.", "values": {"electronic_permittivity": 3.75, "refractive_index": 1.94, "principal_refractive_indices": [1.913, 1.936, 1.961], "birefringence": 0.048, "reflectance_below_the_gap": 0.102, "electronic_polarisability_Å3_per_formula_unit": 11.8, "electronic_permittivity_tensor": [[3.66, 0, 0], [0, 3.84, 0], [0, 0, 3.75]], "born_charges_e": [{"site": "Sr", "mean": 2.48, "tensor": [[2.61, 0, 0.05], [0, 2.39, 0], [0.04, 0, 2.45]]}, {"site": "Tb1", "mean": 3.8, "tensor": [[3.45, 0, -0.18], [0, 3.95, 0], [-0.09, 0, 4.01]]}, {"site": "Tb2", "mean": 3.75, "tensor": [[3.52, 0, -0.22], [0, 4.18, 0], [-0.11, 0, 3.56]]}, {"site": "O1", "mean": -2.49, "tensor": [[-2.35, 0, 0.02], [0, -2.66, 0], [0.12, 0, -2.46]]}, {"site": "O2", "mean": -2.52, "tensor": [[-2.88, 0, -0.05], [0, -2.65, 0], [-0.05, 0, -2.05]]}, {"site": "O3", "mean": -2.48, "tensor": [[-2.36, 0, 0], [0, -2.6, 0], [-0.03, 0, -2.49]]}, {"site": "O4", "mean": -2.54, "tensor": [[-1.99, 0, 0.42], [0, -2.62, 0], [0.57, 0, -3.02]]}]}, "structure": {"cell": {"a": 10.082, "b": 3.433, "c": 11.969}, "sites": [["Sr", "4c", 0.2486, 0.25, 0.1494], ["Tb", "4c", 0.0799, 0.25, 0.3885], ["Tb", "4c", 0.0756, 0.25, 0.8885], ["O", "4c", 0.0734, 0.25, 0.5784], ["O", "4c", 0.287, 0.25, 0.8229], ["O", "4c", 0.3722, 0.25, 0.5191], ["O", "4c", 0.4878, 0.25, 0.2837]], "relaxed_in": "r²SCAN", "starting_structure": "a measured one from the Crystallography Open Database"}, "ground_state": {"method": "r²SCAN", "program": "our DFT code", "energy_above_hull_meV_per_atom": 0, "magnetic_order_without_4f_moments": "none"}, "notes_on_the_results": {"notes": ["The field's k-mesh was a little too coarse. So HSE06's response is corrected by two thirds of the change that r²SCAN shows from that mesh to a converged one, since HSE06's electronic permittivity changed by about that share in our tests. Uncorrected, the mean electronic permittivity is 3.71."]}, "run_times": {"this_property": ["Our DFT code, HSE06 single point (28 atoms, 6 k-points): 1.8 min on 16 vCPUs (AMD EPYC).", "Our DFT code, HSE06 DFPT permittivity and Born charges with their ground state (28 atoms, 6 k-points): 6.2 min on 16 vCPUs (AMD EPYC).", "Our DFT code, r²SCAN DFPT permittivity and Born charges with their ground state, 2 runs (28 atoms): 37 s (6 k-points) and 4.8 min (24 k-points, 128-point k-mesh for the field's response in a reduced basis) on 16 vCPUs (AMD EPYC).", "Together these used 3.6 vCPU-hours."]}}